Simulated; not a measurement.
{"formula": "Ti4O7", "space_group": "P-1", "property": "relaxed structure and ground state", "method": {"name": "r²SCAN", "program": "ABINIT 10.8.3", "in_general": "The crystal is relaxed with density functional theory in ABINIT, a plane-wave PAW code, using r²SCAN, a meta-GGA functional, with spin. DFT starts from a learned potential's guess (PET-MAD or PET-OMat) where that lies near the starting structure, and from the starting structure too where the guess goes far. A few collinear magnetic orders are tried wherever a moment survives, and the relaxation keeps the starting symmetry unless such an order lowers it. All this is at 0 K, for perfectly ordered crystals, without zero-point energy, spin–orbit coupling, a Hubbard U or long-range dispersion forces. ABINIT's PAW files are the JTH set, which was made with PBE.", "caveats": ["The ground state's runs didn't search the filling of the open d or f shell, so a state of lower energy, perhaps with a gap, may have been missed.", "With this program's PAW files, the formation energies of some oxides, nitrides and fluorides lay 0.04 to 0.07 eV per atom from another program's in tests."]}, "caution": "Some of these results are doubtful; see the notes after them.", "structure": {"cell": {"a": 5.614, "b": 6.935, "c": 7.124, "alpha": 64.16, "beta": 71.09, "gamma": 74.81}, "sites": [["Ti", "2i", 0.1777, 0.1033, 0.2588], ["Ti", "2i", 0.1963, 0.099, 0.76], ["Ti", "2i", 0.275, 0.6277, 0.5913], ["Ti", "2i", 0.2883, 0.6295, 0.0889], ["O", "2i", 0.0273, 0.1693, 0.5235], ["O", "2i", 0.0857, 0.3837, 0.7616], ["O", "2i", 0.1746, 0.7795, 0.7998], ["O", "2i", 0.2053, 0.9464, 0.0656], ["O", "2i", 0.3548, 0.3362, 0.0854], ["O", "2i", 0.3965, 0.5306, 0.3467], ["O", "2i", 0.4621, 0.8951, 0.3697]], "relaxed_in": "r²SCAN", "starting_structure": "a measured one from the Crystallography Open Database", "before_relaxation": {"space_group": "P-1", "cell": {"a": 5.594, "b": 6.913, "c": 7.13, "alpha": 64.09, "beta": 70.98, "gamma": 75.32}, "sites": [["Ti", "2i", 0.1813, 0.0987, 0.2582], ["Ti", "2i", 0.1875, 0.1005, 0.7573], ["Ti", "2i", 0.2826, 0.6281, 0.5915], ["Ti", "2i", 0.2828, 0.6319, 0.0892], ["O", "2i", 0.0271, 0.1692, 0.5218], ["O", "2i", 0.0862, 0.3862, 0.7631], ["O", "2i", 0.1762, 0.7792, 0.8001], ["O", "2i", 0.2091, 0.9468, 0.0622], ["O", "2i", 0.3536, 0.3404, 0.083], ["O", "2i", 0.3915, 0.5318, 0.3456], ["O", "2i", 0.4602, 0.8956, 0.373]]}}, "values": {"volume_Å3_per_atom": 10.63, "density_g_per_cm3": 4.31, "formation_energy_eV_per_atom": -3.252, "band_gap_eV": 0.0, "magnetic_order": "ferromagnetic", "net_spin_moment_μB_per_formula_unit": 1.99, "largest_atomic_spin_moment_μB": 0.39}, "measured": ["Measured at an unlisted temperature: a = 5.594 Å, b = 6.913 Å, c = 7.130 Å, α = 64.09°, β = 70.98° and γ = 75.32° (Hodeau and Marezio, Journal of Solid State Chemistry, 1979; COD 1008049). The relaxed volume is 0.6% larger. In the measured cell, the relaxed fractional coordinates put every atom within 0.06 Å of its measured place."], "notes_on_the_results": {"notes": ["Relaxed Ti₄O₇: space group P-1, 22 atoms in the primitive cell, 10.63 Å³ per atom, 4.31 g/cm³", "Neighbours: Ti1, Ti2, Ti3 and Ti4 have 6 O at 1.84 to 2.22 Å [TiO₆ octahedron, uneven bonds, angles 75 to 106°]. O1, O3 and O4 have 4 Ti at 1.97 to 2.22 Å. O2, O5 and O6 have 3 Ti at 1.85 to 2.03 Å. O7 has 3 Ti (1 at 1.84, 1 at 1.97 and 1 at 2.10 Å). The shortest Ti–Ti distance is 2.88 Å.", "Formation energy: −3.252 eV per atom, from ω-Ti (space group P6/mmm, lower in r²SCAN than its usual form) and O₂ molecules.", "Magnetism: undecided, since the lowest states are too close to rank with confidence. One has opposed spins and no net moment, and the results here are for another, which is ferromagnetic, with a net moment of 1.99 μB per formula unit (μ₀M = 0.199 T). The moments within atomic spheres, whose radii are about 0.4 of each atom's shortest bond and so grow with it, are Ti1 0.35, Ti2 0.24, Ti3 0.39, Ti4 0.39 μB.", "This is the lowest state found from 12 collinear starts (one more did not converge). On the structure relaxed from parallel spins, rougher runs with fewer k-points give the states these energies in meV per Ti, by the share of pairs that are opposed: none of Ti4–Ti4 at 2.88 Å, all of Ti3–Ti3 at 2.96 Å, none of Ti1–Ti3 at 3.14 Å, none of Ti1–Ti4 at 3.47 Å, all of Ti3–Ti4 at 3.55 Å, none of Ti1–Ti4 at 3.56 Å and none of Ti3–Ti4 at 3.62 Å (0.3 μB on only 3/4 of the Ti), −30; none of Ti4–Ti4 at 2.88 Å, none of Ti3–Ti3 at 2.96 Å, all of Ti1–Ti3 at 3.14 Å, none of Ti1–Ti4 at 3.47 Å, none of Ti3–Ti4 at 3.55 Å, none of Ti1–Ti4 at 3.56 Å and none of Ti3–Ti4 at 3.62 Å (0.3 μB on only 3/4 of the Ti), −2.1; parallel, 0; all of Ti4–Ti4 at 2.88 Å, all of Ti3–Ti3 at 2.96 Å, all of Ti1–Ti3 at 3.14 Å, all of Ti1–Ti4 at 3.47 Å, none of Ti3–Ti4 at 3.55 Å, none of Ti1–Ti4 at 3.56 Å and all of Ti3–Ti4 at 3.62 Å (0.3 μB on only 3/4 of the Ti), +18.8. With each relaxed and with the full k-points, the best other state lies 1.6 meV per Ti higher. The list leaves out further states, from +8.4 up.", "The rougher runs and the final ones disagree by far more than their k-points explain, so they probably reached different fillings of the orbitals. So the differences from parallel spins in the list aren't couplings of the spins and aren't counted as such, and the order is in doubt.", "Band gap (r²SCAN): none, as the valence and conduction bands overlap, by at least 0.11 eV. The density of states at the Fermi level, averaged over about 0.1 eV, is 0.30 per eV per atom. Its spin polarisation is 84%, in favour of the majority spin. It is on the verge of being a half-metal, and isn't counted as one: the minority spin has a gap of 3.56 eV, with the Fermi level within 0.05 eV of its upper edge."], "on_the_method": {"caveats": ["The rougher runs and the final ones disagree by far more than their k-points explain, so they probably reached different fillings of the orbitals. So the differences from parallel spins in the list aren't couplings of the spins and aren't counted as such, and the order is in doubt."]}}, "run_times": {"this_calculation": ["The learned potential PET-MAD, first guess at the structure, which DFT may not use (22 atoms): 12 s on 4 vCPUs (AMD EPYC).", "ABINIT, r²SCAN single point, 17 runs: from 8.2 min (22 atoms, 64 k-points, light settings) to 7.6 h (44 atoms, 32 k-points, spin-polarised, light settings) on 16 vCPUs, summing to 31 h.", "The learned potential PET-OMat, finite-difference Hessian to precondition DFT's relaxation, 2 runs: 13 s (22 atoms) and 19 s (44 atoms) on 4 vCPUs (AMD EPYC).", "ABINIT, r²SCAN relaxation, 3 runs (spin-polarised): from 3.5 h (22 atoms, 100 k-points, 7 steps) to 8.0 h (44 atoms, 48 k-points, 3 steps) on 16 vCPUs, summing to 19 h.", "ABINIT, r²SCAN single point, unfinished (44 atoms, 32 k-points, spin-polarised, light settings): 8.0 h on 16 vCPUs (AMD EPYC).", "ABINIT, r²SCAN single point with band energies (22 atoms, 210 k-points, bands at 512 k-points, spin-polarised): 5.3 h on 16 vCPUs (AMD EPYC).", "Together these used 1013 vCPU-hours."]}}